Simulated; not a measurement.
{"formula": "Sr2PdSi3", "space_group": "Fmmm", "property": "electric field gradients and quadrupole couplings", "method": {"name": "r²SCAN", "program": "our DFT code", "known_error": "In our tests on 74 crystals, 83 quadrupole couplings of various elements lay typically 10% from the measured ones, and within 25% four times in five, though small ones can be far off."}, "notes": ["The gradients are for atoms at rest. Vzz is the tensor's principal value of largest size. A coupling is the size of eQVzz/h, for the isotope's tabulated quadrupole moment Q (Stone, IAEA, INDC(NDS)-0833, 2021). A site's number counts its element's sites in the structure's order.", "The gradient at Pd is what is left of large parts that cancel. In our repeats of gradients over 0.3 × 10²¹ V/m² that passed our other checks, our DFT code's and VASP's sizes differed by over a quarter at 3 of 36 sites of Pd and 12 of 55 of Pt."], "caution": "Some of these results are doubtful; see the notes after them.", "structure": {"cell": {"a": 8.326, "b": 9.253, "c": 14.421}, "sites": [["Sr", "8f", 0.25, 0.25, 0.25], ["Sr", "8h", 0, 0.2466, 0], ["Pd", "8i", 0, 0, 0.1671], ["Si", "8i", 0, 0, 0.3345], ["Si", "16n", 0.2481, 0, 0.4172]], "relaxed_in": "r²SCAN", "starting_structure": "a calculated one from the Alexandria database"}, "values": {"sites": {"Sr1": {"Vzz_1e21_V_per_m2": -3.19, "asymmetry": 0.36, "isotope": "87Sr", "quadrupole_coupling_size_MHz": 23.5, "highest_NQR_line_MHz": 3.88}, "Sr2": {"Vzz_1e21_V_per_m2": -2.45, "asymmetry": 0.34, "isotope": "87Sr", "quadrupole_coupling_size_MHz": 18.1, "highest_NQR_line_MHz": 2.98}, "Pd": {"Vzz_1e21_V_per_m2": 14.9, "asymmetry": 0.02, "Vzz_axis": "along b", "isotope": "105Pd", "quadrupole_coupling_size_MHz": 237, "highest_NQR_line_MHz": 71.2}, "Si1": {"Vzz_1e21_V_per_m2": -2.04, "asymmetry": 0.07}, "Si2": {"Vzz_1e21_V_per_m2": -1.96, "asymmetry": 0.09}}}, "ground_state": {"method": "r²SCAN", "program": "our DFT code", "energy_above_hull_meV_per_atom": 0, "magnetic_order": "none"}, "notes_on_the_results": {"notes": ["By Löwdin's projections, Pd's d orbitals hold 9.33 electrons, and dxy + dx²−y² − (dxz + dyz)/2 − dz² is −0.10, with z along the axis of Vzz. These counts move charge from anions to cations, so they compare only between sites with like neighbours, and to about 0.03 electron. A positive imbalance makes Vzz more positive, but uneven p orbitals, which aren't counted, often outweigh it.", "At Sr1, Sr2, Si1 and Si2, a coarser mesh of k-points may change the gradient by up to a quarter, or by 0.04 × 10²¹ V/m² where it is small."]}, "run_times": {"this_property": ["Our DFT code, r²SCAN single point with electric field gradients, 2 runs (12 atoms): 8 s (360 k-points) and 13 s (720 k-points) on 16 vCPUs (AMD EPYC).", "Our DFT code, r²SCAN single point (12 atoms, 360 k-points): 11 s on 16 vCPUs (AMD EPYC).", "Together these used 8.5 vCPU-minutes."]}}